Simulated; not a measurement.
{"material": "amorphous GeO₂ on monolayer WS₂", "family": "amorphous insulators on monolayer channels", "design": {"channel": "WS2", "host": "Ge", "guest": null, "share": 0.3, "nitrogen": 0}, "what": "one periodic stack of amorphous GeO₂ and monolayer WS₂, with two interfaces", "formula": "W12Ge42H8O88S24", "method": "A stack is periodic, with one perfect trigonal prismatic sheet of 12 formula units between the two faces of a film of the insulator. The film was melted and quenched alone by the learned potential PET-MAD, with every mass set to 25 u, and four hydrogens on each face, which extra anions balance (two H₂O in an oxide). Restraints kept it within 21 Å, the anions apart, and each hydrogen on an anion near its face. That potential, with D3's dispersion, laid the sheet on the film and set the stack's height. Then r²SCAN+rVV10 relaxed its atoms for up to about eight steps at Γ, and r²SCAN at one other k-point lined up the sheet and the film's middle by the potentials at their atoms. The insulator's edges are medians over 6 cells of the glass alone, which PET-MAD quenched and r²SCAN relaxed. They are from PBE0 with 1/ε∞ of exact exchange, in one snapshot of PET-MAD's zero-point and 300 K vibrations. The sheet is cut from the 2H crystal, as r²SCAN+rVV10 relaxes that. Its edges are the free sheet's in HSE06, each moved as spin–orbit coupling moves r²SCAN's. The code is our DFT code, but for the crystal, the spin–orbit shifts and the glass's ε∞, which are VASP's.", "check_against_measurements": {"summary": "This method failed its check, against 20 barriers for holes by photoemission on MoS₂ and WS₂ of one or more layers. A change of insulator was 1.31 eV off (root mean square), where 0.5 was allowed and predicting no change gives 1.28. The values were 1.0 eV off, and the worst, one each of TiO₂ and ZnO, 2.5 eV. Three changes of channel on silica were 0.95 eV off, against 0.57. Six conduction edges by internal photoemission were from 0.4 eV too low to 1.4 eV too high. These figures are from before hydrogen was tethered to the anions in the melt. The channel's gap, which the barrier for electrons subtracts, is unchecked, as are the density, the permittivity and the bonds.", "properties": {}}, "caveats": ["The barriers rest on the dipoles of the film's faces, which the potential and the assumed amount of hydrogen set, and the standard errors leave that out. The potential feels no long-range field, and nothing keeps a film unpolarised. So a stack's barriers are for the film's middle, between faces whose own can differ by 2 eV. An insulator that is grown on a sheet may meet it quite differently, and its screening of the sheet's gap isn't included.", "A stack has a gap if r²SCAN gives it over 0.3 eV at its one k-point. The others are averaged in, and the mean is unsound if they are the majority.", "By our own rule, a cell is partly crystallised if its cations' strongest Bragg peak is over half a perfect crystal's. Glassy ones have 0.15 to 0.4 of it, and some lie between.", "The hybrid's gaps of these glasses can miss those of real films by about 2 eV either way. Silica's is 9.9 eV against a measured 8.9 (Afanas'ev and Stesmans, 2000).", "The quick quench leaves defects in some films, such as molecules of water, or silicon with under four anions."], "this_stack": {"electron_barrier_ev": -0.082, "hole_barrier_ev": 4.638, "r2scan_gap_at_one_k_point_ev": 1.635}, "mean_of_all_stacks": {"electron_barrier_ev": 0.341, "hole_barrier_ev": 4.214, "percent_with_a_gap": 100.0}, "partly_crystallised": false, "strongest_bragg_peak_of_the_cations": 0.229, "closest_pair_across_without_hydrogen": {"atoms": "S–O", "angstrom": 2.9}, "hydrogens_on_no_anion": 0, "quench_ps": 14.7, "structure_from_learned_potential": {"lattice_angstrom": [[10.97, 0.0, 0.0], [-5.485, 9.5, 0.0], [0.0, 0.0, 27.655]], "sites_fractional": [["W", 0.166, 0.6648, 0.059], ["S", 0.833, 0.3312, 0.002], ["S", 0.8312, 0.33, 0.1146], ["W", 0.3309, 0.9969, 0.0591], ["S", 0.9995, 0.6651, 0.0026], ["S", 0.9987, 0.6635, 0.1153], ["W", 0.1653, 0.1638, 0.0595], ["S", 0.833, 0.8301, 0.0039], ["S", 0.8317, 0.8308, 0.1162], ["W", 0.3327, 0.4978, 0.0585], ["S", 0.9985, 0.1628, 0.003], ["S", 0.9983, 0.1652, 0.1159], ["W", 0.4984, 0.8311, 0.0591], ["S", 0.1655, 0.4981, 0.0021], ["S", 0.1662, 0.4977, 0.1148], ["W", 0.4986, 0.3318, 0.0584], ["S", 0.1647, 0.9973, 0.0028], ["S", 0.1658, 0.9979, 0.1163], ["W", 0.6654, 0.6641, 0.0594], ["S", 0.331, 0.3301, 0.0022], ["S", 0.333, 0.3321, 0.1154], ["W", 0.8325, 0.9973, 0.0595], ["S", 0.5002, 0.6656, 0.0025], ["S", 0.4985, 0.6646, 0.1155], ["W", 0.6658, 0.1641, 0.0582], ["S", 0.3323, 0.8317, 0.0028], ["S", 0.3321, 0.831, 0.1158], ["W", 0.8322, 0.4975, 0.0588], ["S", 0.4982, 0.1636, 0.0021], ["S", 0.4995, 0.1655, 0.114], ["W", 0.9994, 0.8312, 0.0597], ["S", 0.6664, 0.4988, 0.0023], ["S", 0.6657, 0.4975, 0.1152], ["W", 0.999, 0.3306, 0.0588], ["S", 0.6659, 0.9969, 0.0026], ["S", 0.6652, 0.9986, 0.1154], ["O", 0.5743, 0.0207, 0.6093], ["Ge", 0.6087, 0.5595, 0.6848], ["Ge", 0.4053, 0.3137, 0.3311], ["O", 0.9447, 0.2364, 0.7216], ["Ge", 0.3307, 0.7778, 0.4083], ["Ge", 0.9196, 0.1947, 0.5035], ["Ge", 0.631, 0.1218, 0.3507], ["Ge", 0.3371, 0.0587, 0.7675], ["Ge", 0.9044, 0.5274, 0.2414], ["Ge", 0.3065, 0.3329, 0.8036], ["O", 0.2877, 0.3879, 0.5647], ["O", 0.3289, 0.0427, 0.7041], ["O", 0.4582, 0.3321, 0.2707], ["O", 0.828, 0.4411, 0.393], ["O", 0.8931, 0.0375, 0.8181], ["O", 0.9643, 0.7078, 0.2363], ["O", 0.905, 0.4425, 0.6659], ["O", 0.2693, 0.8852, 0.5846], ["Ge", 0.6911, 0.7747, 0.52], ["O", 0.7649, 0.3622, 0.5277], ["O", 0.8496, 0.139, 0.5616], ["O", 0.1888, 0.6724, 0.6527], ["O", 0.3741, 0.2244, 0.7886], ["O", 0.4667, 0.7683, 0.2583], ["Ge", 0.5302, 0.6523, 0.789], ["O", 0.7684, 0.639, 0.3465], ["O", 0.1694, 0.5039, 0.8507], ["O", 0.9033, 0.9336, 0.339], ["O", 0.9525, 0.8177, 0.4249], ["O", 0.3166, 0.3922, 0.466], ["O", 0.5372, 0.1402, 0.2238], ["O", 0.7018, 0.5603, 0.444], ["O", 0.9455, 0.338, 0.8093], ["O", 0.2004, 0.8598, 0.8901], ["Ge", 0.1302, 0.3062, 0.3503], ["Ge", 0.908, 0.392, 0.3481], ["Ge", 0.5914, 0.2897, 0.2595], ["O", 0.5576, 0.4374, 0.5337], ["O", 0.1779, 0.9187, 0.7869], ["O", 0.8159, 0.7223, 0.5231], ["O", 0.7266, 0.4317, 0.2268], ["O", 0.8937, 0.8784, 0.7401], ["Ge", 0.6727, 0.9673, 0.4359], ["O", 0.4837, 0.4937, 0.6387], ["Ge", 0.4448, 0.9917, 0.5663], ["Ge", 0.9772, 0.0292, 0.2856], ["O", 0.6802, 0.84, 0.5756], ["O", 0.7807, 0.9117, 0.913], ["O", 0.4997, 0.6448, 0.5101], ["O", 0.6746, 0.1928, 0.6973], ["O", 0.764, 0.6973, 0.6595], ["O", 0.8466, 0.989, 0.242], ["O", 0.4914, 0.0098, 0.3117], ["Ge", 0.8655, 0.871, 0.8016], ["O", 0.9956, 0.4772, 0.2012], ["Ge", 0.4123, 0.4511, 0.519], ["O", 0.5234, 0.3894, 0.3791], ["O", 0.7953, 0.0238, 0.6554], ["Ge", 0.116, 0.2781, 0.7123], ["O", 0.0668, 0.798, 0.3357], ["Ge", 0.8662, 0.6822, 0.4672], ["O", 0.0545, 0.2085, 0.2977], ["O", 0.1004, 0.1944, 0.3995], ["O", 0.2913, 0.1897, 0.6276], ["Ge", 0.9438, 0.4863, 0.5213], ["O", 0.6379, 0.3466, 0.6189], ["O", 0.0126, 0.3796, 0.5039], ["O", 0.1739, 0.2528, 0.848], ["Ge", 0.0667, 0.5206, 0.8025], ["O", 0.0538, 0.9114, 0.6514], ["O", 0.0494, 0.1459, 0.4956], ["O", 0.0128, 0.5888, 0.5739], ["O", 0.7802, 0.1359, 0.4611], ["O", 0.0749, 0.4241, 0.3665], ["Ge", 0.9217, 0.7954, 0.6912], ["O", 0.2801, 0.9038, 0.4118], ["Ge", 0.1886, 0.6988, 0.5904], ["O", 0.818, 0.2099, 0.3414], ["Ge", 0.0476, 0.589, 0.6925], ["O", 0.4734, 0.1531, 0.5449], ["Ge", 0.3138, 0.3605, 0.6248], ["O", 0.3604, 0.7405, 0.9012], ["Ge", 0.0998, 0.8318, 0.2737], ["O", 0.1792, 0.3655, 0.6571], ["O", 0.6526, 0.4385, 0.7101], ["O", 0.9266, 0.2085, 0.8957], ["O", 0.744, 0.8781, 0.4681], ["O", 0.9757, 0.6139, 0.4779], ["O", 0.3089, 0.4001, 0.3366], ["O", 0.101, 0.9891, 0.2607], ["O", 0.4924, 0.8204, 0.441], ["O", 0.683, 0.981, 0.7491], ["O", 0.951, 0.5049, 0.299], ["O", 0.2904, 0.6489, 0.556], ["O", 0.6386, 0.0065, 0.8539], ["O", 0.473, 0.038, 0.7892], ["Ge", 0.7744, 0.1102, 0.7055], ["O", 0.9579, 0.8418, 0.8477], ["Ge", 0.5633, 0.9486, 0.7958], ["O", 0.3284, 0.7248, 0.3495], ["Ge", 0.1886, 0.2139, 0.4536], ["Ge", 0.3877, 0.8337, 0.2969], ["Ge", 0.0537, 0.3148, 0.8526], ["O", 0.2916, 0.1326, 0.4529], ["O", 0.015, 0.6366, 0.8225], ["O", 0.3128, 0.1354, 0.35], ["Ge", 0.3835, 0.7286, 0.5016], ["O", 0.4566, 0.7628, 0.7967], ["Ge", 0.3645, 0.0868, 0.404], ["O", 0.6432, 0.2808, 0.318], ["Ge", 0.6108, 0.323, 0.5572], ["Ge", 0.1001, 0.8153, 0.8382], ["O", 0.6531, 0.9756, 0.3748], ["Ge", 0.702, 0.4941, 0.3861], ["Ge", 0.7244, 0.0065, 0.5978], ["O", 0.9808, 0.6898, 0.717], ["O", 0.6947, 0.7416, 0.8164], ["O", 0.1354, 0.1302, 0.7163], ["O", 0.2482, 0.6586, 0.4572], ["Ge", 0.2026, 0.0644, 0.6725], ["O", 0.1229, 0.553, 0.7424], ["Ge", 0.7223, 0.3571, 0.6731], ["O", 0.5457, 0.1415, 0.4044], ["O", 0.249, 0.8202, 0.2612], ["O", 0.4812, 0.908, 0.5192], ["O", 0.4437, 0.4965, 0.8226], ["Ge", 0.9218, 0.7968, 0.3624], ["O", 0.5367, 0.6204, 0.7278], ["O", 0.2292, 0.3835, 0.7581], ["Ge", 0.8064, 0.0415, 0.8712], ["H", 0.8054, 0.0478, 0.2468], ["H", 0.0909, 0.5142, 0.2123], ["H", 0.5348, 0.1624, 0.19], ["H", 0.5486, 0.7726, 0.2728], ["H", 0.8458, 0.878, 0.9067], ["H", 0.2605, 0.8161, 0.8929], ["H", 0.3163, 0.6554, 0.8815], ["H", 0.4549, 0.7979, 0.8892]]}, "structure_after_r2scan": {"lattice_angstrom": [[10.97, 0.0, 0.0], [-5.485, 9.5, 0.0], [0.0, 0.0, 27.655]], "sites_fractional": [["W", 0.1911, 0.6943, 0.06], ["S", 0.858, 0.3613, 0.0029], ["S", 0.8553, 0.3592, 0.1161], ["W", 0.3568, 0.0271, 0.0601], ["S", 0.0244, 0.6946, 0.0034], ["S", 0.0243, 0.6935, 0.1168], ["W", 0.191, 0.1942, 0.0607], ["S", 0.8593, 0.8613, 0.0046], ["S", 0.8576, 0.8608, 0.1172], ["W", 0.3577, 0.5278, 0.06], ["S", 0.0249, 0.1942, 0.0039], ["S", 0.0241, 0.1947, 0.1174], ["W", 0.5239, 0.861, 0.06], ["S", 0.1903, 0.527, 0.0033], ["S", 0.1916, 0.5277, 0.1166], ["W", 0.5243, 0.362, 0.0598], ["S", 0.1905, 0.0277, 0.0036], ["S", 0.1914, 0.0276, 0.1175], ["W", 0.6906, 0.6942, 0.0603], ["S", 0.3567, 0.3605, 0.0033], ["S", 0.3582, 0.3618, 0.117], ["W", 0.8578, 0.0281, 0.0605], ["S", 0.5242, 0.6943, 0.0034], ["S", 0.5239, 0.6945, 0.1169], ["W", 0.6908, 0.1942, 0.0594], ["S", 0.3574, 0.8615, 0.0033], ["S", 0.3574, 0.8608, 0.1169], ["W", 0.8572, 0.5275, 0.0599], ["S", 0.5232, 0.1942, 0.003], ["S", 0.5244, 0.1949, 0.1158], ["W", 0.0253, 0.861, 0.0606], ["S", 0.691, 0.5283, 0.0031], ["S", 0.6908, 0.5279, 0.1168], ["W", 0.0238, 0.3608, 0.0602], ["S", 0.6913, 0.0276, 0.0033], ["S", 0.6903, 0.028, 0.1168], ["O", 0.5724, 0.0223, 0.6072], ["Ge", 0.595, 0.5407, 0.6843], ["Ge", 0.4029, 0.3102, 0.3307], ["O", 0.9322, 0.2186, 0.7224], ["Ge", 0.3289, 0.7753, 0.4072], ["Ge", 0.9155, 0.1896, 0.5031], ["Ge", 0.6314, 0.1263, 0.3535], ["Ge", 0.3244, 0.0397, 0.7617], ["Ge", 0.9093, 0.5319, 0.2439], ["Ge", 0.2936, 0.3117, 0.8009], ["O", 0.2793, 0.3824, 0.5632], ["O", 0.3199, 0.0329, 0.698], ["O", 0.4596, 0.3236, 0.2711], ["O", 0.8294, 0.4459, 0.396], ["O", 0.8687, 0.0114, 0.8167], ["O", 0.9614, 0.7105, 0.24], ["O", 0.8968, 0.4257, 0.6651], ["O", 0.264, 0.8795, 0.5869], ["Ge", 0.6842, 0.768, 0.519], ["O", 0.7576, 0.3562, 0.5272], ["O", 0.85, 0.1342, 0.5617], ["O", 0.1806, 0.6614, 0.6532], ["O", 0.3606, 0.2037, 0.7843], ["O", 0.4749, 0.7889, 0.2578], ["Ge", 0.521, 0.6319, 0.7887], ["O", 0.7682, 0.6375, 0.3475], ["O", 0.1598, 0.4793, 0.8492], ["O", 0.8958, 0.9311, 0.3427], ["O", 0.9504, 0.8144, 0.4267], ["O", 0.3136, 0.3883, 0.4649], ["O", 0.5576, 0.1397, 0.2274], ["O", 0.6964, 0.5565, 0.4451], ["O", 0.9322, 0.3188, 0.8091], ["O", 0.219, 0.8664, 0.8792], ["Ge", 0.1271, 0.3062, 0.3498], ["Ge", 0.9085, 0.3951, 0.351], ["Ge", 0.5991, 0.29, 0.2609], ["O", 0.5518, 0.434, 0.535], ["O", 0.1654, 0.8939, 0.778], ["O", 0.8103, 0.7181, 0.524], ["O", 0.732, 0.434, 0.229], ["O", 0.8814, 0.8627, 0.7387], ["Ge", 0.6687, 0.9608, 0.4353], ["O", 0.4683, 0.4724, 0.6387], ["Ge", 0.437, 0.9872, 0.5661], ["Ge", 0.9622, 0.0263, 0.2889], ["O", 0.6684, 0.8346, 0.5738], ["O", 0.7275, 0.8793, 0.9086], ["O", 0.4925, 0.6389, 0.5097], ["O", 0.6654, 0.1786, 0.6968], ["O", 0.7492, 0.6789, 0.6586], ["O", 0.8158, 0.9769, 0.2515], ["O", 0.4838, 0.0186, 0.3163], ["Ge", 0.8539, 0.8501, 0.8009], ["O", 0.0049, 0.4839, 0.2053], ["Ge", 0.4065, 0.4459, 0.5183], ["O", 0.5198, 0.3912, 0.3789], ["O", 0.7883, 0.0136, 0.6537], ["Ge", 0.1024, 0.2603, 0.7103], ["O", 0.0686, 0.8042, 0.338], ["Ge", 0.8614, 0.6775, 0.4681], ["O", 0.0423, 0.2071, 0.2983], ["O", 0.0977, 0.1932, 0.3988], ["O", 0.2685, 0.171, 0.6221], ["Ge", 0.9371, 0.4802, 0.522], ["O", 0.6325, 0.3393, 0.6186], ["O", 0.006, 0.3745, 0.5039], ["O", 0.1574, 0.2259, 0.8434], ["Ge", 0.0567, 0.5005, 0.8023], ["O", 0.0387, 0.8888, 0.6494], ["O", 0.046, 0.1427, 0.4949], ["O", 0.0062, 0.581, 0.575], ["O", 0.7728, 0.1275, 0.4623], ["O", 0.0776, 0.4274, 0.3677], ["Ge", 0.9074, 0.7771, 0.6904], ["O", 0.2821, 0.9035, 0.4136], ["Ge", 0.1823, 0.6924, 0.5911], ["O", 0.8191, 0.2119, 0.3489], ["Ge", 0.0376, 0.5734, 0.6923], ["O", 0.4639, 0.1483, 0.5448], ["Ge", 0.298, 0.3445, 0.6228], ["O", 0.3396, 0.7142, 0.9026], ["Ge", 0.0976, 0.8382, 0.2757], ["O", 0.1635, 0.3496, 0.6551], ["O", 0.6423, 0.4226, 0.7098], ["O", 0.9158, 0.1833, 0.8948], ["O", 0.7397, 0.8707, 0.4672], ["O", 0.9729, 0.6123, 0.4802], ["O", 0.3042, 0.3946, 0.3339], ["O", 0.0895, 0.9911, 0.2633], ["O", 0.4886, 0.8151, 0.4411], ["O", 0.6671, 0.9577, 0.7454], ["O", 0.9508, 0.5089, 0.3025], ["O", 0.2837, 0.6451, 0.5554], ["O", 0.6273, 0.0056, 0.8491], ["O", 0.461, 0.0184, 0.7815], ["Ge", 0.763, 0.0934, 0.7048], ["O", 0.9593, 0.8325, 0.8441], ["Ge", 0.5513, 0.9315, 0.7931], ["O", 0.3278, 0.7279, 0.3479], ["Ge", 0.1847, 0.2099, 0.4526], ["Ge", 0.39, 0.8454, 0.297], ["Ge", 0.0404, 0.2906, 0.8512], ["O", 0.2867, 0.1282, 0.4535], ["O", 0.0114, 0.6211, 0.8225], ["O", 0.3092, 0.1337, 0.3513], ["Ge", 0.3766, 0.7244, 0.5008], ["O", 0.4521, 0.7457, 0.7976], ["Ge", 0.3635, 0.0856, 0.4046], ["O", 0.6517, 0.2868, 0.3202], ["Ge", 0.6037, 0.3171, 0.557], ["Ge", 0.0985, 0.8033, 0.8328], ["O", 0.6447, 0.9722, 0.3747], ["Ge", 0.6989, 0.4917, 0.3867], ["Ge", 0.719, 0.0021, 0.5963], ["O", 0.9631, 0.6681, 0.716], ["O", 0.688, 0.7085, 0.8139], ["O", 0.1205, 0.1115, 0.7122], ["O", 0.2432, 0.6547, 0.4558], ["Ge", 0.1869, 0.0462, 0.6679], ["O", 0.1117, 0.5352, 0.7419], ["Ge", 0.7143, 0.3433, 0.6729], ["O", 0.5459, 0.1471, 0.4068], ["O", 0.2491, 0.8315, 0.2624], ["O", 0.471, 0.9037, 0.5185], ["O", 0.4307, 0.4738, 0.8209], ["Ge", 0.9197, 0.7955, 0.3641], ["O", 0.5214, 0.6008, 0.7269], ["O", 0.2189, 0.3651, 0.7553], ["Ge", 0.7852, 0.0217, 0.8697], ["H", 0.8211, 0.0568, 0.2348], ["H", 0.1042, 0.5362, 0.2128], ["H", 0.565, 0.1605, 0.193], ["H", 0.5734, 0.8262, 0.2654], ["H", 0.8017, 0.8776, 0.9272], ["H", 0.2635, 0.8094, 0.8874], ["H", 0.2948, 0.6269, 0.884], ["H", 0.439, 0.7586, 0.8965]]}, "definitions": "The barrier for holes is the channel's valence edge less the insulator's, and that for electrons is the insulator's conduction edge less the channel's. By our own rule, the glass's valence edge passes over one filled level for every 20 anions, which in oxides usually puts it 0.2 to 0.7 eV under the highest, and with nitrogen can put it further. Its conduction edge passes over up to as many empty levels that are spread over fewer than ten atoms.", "run_times": ["r²SCAN and HSE06 on the channel in our DFT code, 2 runs (3 to 12 atoms): 22 to 28 s each on 16 vCPUs (AMD EPYC, Intel Xeon).", "melt, quench and vibrations of the glass with PET-MAD, 6 runs (114 atoms): 2,234 to 2,953 s each on 4 vCPUs (AMD EPYC).", "r²SCAN relaxation of the glass in our DFT code, 6 runs (114 atoms): 148 to 634 s each on 16 vCPUs (AMD EPYC, Intel Xeon).", "levels of the glass in our DFT code, once with HSE06 and twice with dielectric-dependent PBE0, 6 runs (114 atoms): 408 to 4,064 s each on 16 vCPUs (AMD EPYC, Intel Xeon).", "melt and quench of the film with PET-MAD, 16 runs (138 atoms): 2,166 to 3,931 s each on 4 vCPUs (AMD EPYC).", "relaxation of the sheet on the film with PET-MAD and D3, 16 runs (174 atoms): 243 to 944 s each on 4 vCPUs (AMD EPYC, Intel Xeon).", "r²SCAN+rVV10 relaxation of the stack in our DFT code, 16 runs (174 atoms): 64 to 378 s each on 16 vCPUs (AMD EPYC, Intel Xeon)."]}